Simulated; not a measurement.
{"formula": "Zr5Ga2Sn", "space_group": "I4/mcm", "property": "relaxed structure and formation energy", "method": {"name": "r²SCAN", "program": "dft", "known_error": "On alloys and other crystals with few anions or none in our tests, it missed measured formation enthalpies by 0.05 eV per atom and volumes by 1.5% on average. Its competing phases and elements may have used any of our builds. Put on one zero, their energies agreed within 0.13 meV per atom in nine of ten, but about one magnetic run in fifty ended in another state."}, "notes": ["A learned potential took the relaxation's first steps, and DFT finished it. No distortion of lower symmetry was looked for, except any that an order of spins or orbitals brings, so the crystal may be unstable against one.", "The values with spin–orbit coupling rest on a further run, with no atom moved and the spins started along c. All the others leave it out.", "The hull is built from a list of measured and predicted phases of these elements, in the same method. Most of those were relaxed by a learned potential and then loosely by DFT, which in a few left the potential's cell as it was.", "In our tests the cohesive energies of 22 transition metals missed by 0.4 eV per atom on average, and a compound carries its elements' errors in proportion.", "The states at the Fermi level are averaged over about 0.1 eV.", "A label such as Zr1 counts that element's sites, in the structure's order.", "The formation energy is relative to ω-Zr (lower in r²SCAN than its usual form), α-Ga and grey Sn.", "Our list of phases has no other structure of this formula, so none was compared.", "r²SCAN puts grey tin, the reference for Sn, about 0.1 eV per atom too far below white tin, the metal (against the real difference in Mehl et al., arXiv:2010.07168). So a metal's formation energy can be about 0.1 eV too high for each Sn atom, as our fit to measured intermetallics also finds, with a wide scatter. That changes its energy above the hull only where elemental Sn is a competing phase.", "r²SCAN can give a metal moments that are too large, or that the real one lacks, and can choose the wrong order."], "structure": {"cell": {"a": 7.28, "c": 12.849}, "sites": [["Zr", "4c", 0, 0, 0], ["Zr", "16l", 0.166, 0.666, 0.1458], ["Ga", "8h", 0.3696, 0.8696, 0], ["Sn", "4a", 0, 0, 0.25]], "relaxed_in": "r²SCAN", "before_relaxation": {"source": "a calculated one from the Alexandria database", "space_group": "I4/mcm", "cell": {"a": 7.333, "c": 12.609}, "sites": [["Zr", "4c", 0, 0, 0], ["Zr", "16l", 0.1586, 0.6586, 0.1495], ["Ga", "8h", 0.3633, 0.8633, 0], ["Sn", "4a", 0, 0, 0.25]]}}, "values": {"formation_energy_eV_per_atom": -0.593, "energy_above_hull_meV_per_atom": 19, "cohesive_energy_eV_per_atom": 5.27, "band_gap_eV": 0.0, "states_at_fermi_level_per_eV_per_atom": 0.68, "unenhanced_sommerfeld_coefficient_mJ_per_K2_per_mol_of_atoms": 1.61, "density_g_per_cm3": 6.97, "volume_Å3_per_atom": 21.28, "magnetic_order": "ferromagnetic", "kind_of_order_is_decided_in_this_method": true, "net_moment_μB_per_formula_unit": 3.82, "formation_energy_with_spin_orbit_eV_per_atom": -0.594, "band_gap_with_spin_orbit_eV": 0.0, "states_at_fermi_level_with_spin_orbit_per_eV_per_atom": 0.69, "dimensions_of_bonding": 3, "is_polar": false, "nearest_neighbours_Å": {"Ga–Ga": 2.69, "Zr–Ga": 2.81, "Zr–Sn": 3.03}, "neighbours": {"Zr1": "4 Ga at 2.85 Å, 2 Sn at 3.21 Å and 8 Zr at 3.30 Å", "Zr2": "3 Ga (1 at 2.81 and 2 at 2.87 Å), 2 Sn at 3.03 Å and 6 Zr at 3.19 to 3.61 Å", "Ga": "1 Ga at 2.69 Å and 8 Zr (2 at 2.81, 2 at 2.85 and 4 at 2.87 Å)", "Sn": "10 Zr (8 at 3.03 and 2 at 3.21 Å)"}, "lowest_mixture_of_other_formulas": [{"formula": "Zr5GaSn2", "space_group": "I4/mcm", "share_of_atoms": 0.5, "formation_energy_eV_per_atom": -0.638, "structure_is_by_analogy": true}, {"formula": "Zr3Ga2", "space_group": "P4/mbm", "share_of_atoms": 0.312, "formation_energy_eV_per_atom": -0.619, "structure_is_from": "the Materials Project"}, {"formula": "Zr2Ga", "space_group": "I4/mcm", "share_of_atoms": 0.188, "formation_energy_eV_per_atom": -0.53, "structure_is_from": "the Materials Project"}], "energy_above_that_mixture_meV_per_atom": 19}, "notes_on_the_results": {"notes": ["The relaxed crystal is itself among the listed phases, one from Alexandria."]}, "run_times": {"relaxation_and_ground_state": ["The learned potential PET-MAD, first guess at the structure, which DFT may not use (16 atoms): 10 s on 4 vCPUs (Intel Xeon).", "r²SCAN single point, 3 runs (16 atoms): from 15 s (147 k-points, light settings) to 35 s (128 k-points, spin-polarised, light settings) on 4 vCPUs (AMD EPYC), summing to 71 s.", "r²SCAN single point, 16 runs (spin-polarised): from 11 s to 55 s (both of those: 16 atoms, 147 k-points, light settings) on 16 vCPUs (AMD EPYC), summing to 7.3 min.", "r²SCAN relaxation, 2 runs (16 atoms, 5×5×5 k-mesh, spin-polarised): 22 s (5 steps) and 31 s (6 steps) on 16 vCPUs (AMD EPYC).", "r²SCAN single point, 2 runs (16 atoms, 147 k-points, spin-polarised, light settings): 79 to 84 s each on 16 vCPUs (AMD EPYC).", "r²SCAN single point with band energies (16 atoms, 245 k-points, bands at 70 k-points, spin-polarised): 34 s on 16 vCPUs (AMD EPYC).", "r²SCAN single point with density of states (16 atoms, 75 k-points, 600-point k-mesh for the density of states, spin-polarised): 26 s on 16 vCPUs (AMD EPYC).", "r²SCAN+SOC single point with density of states (16 atoms, 75 k-points, 600-point k-mesh for the density of states): 67 s on 16 vCPUs (AMD EPYC).", "Together these used 3.6 vCPU-hours."]}}